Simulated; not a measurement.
{"formula": "MoS2", "space_group": "P6_3/mmc", "property": "point defect", "of": {"defect": "Mo vacancy"}, "method": {"name": "r²SCAN+rVV10 supercell at one k-point, searched from several starting structures in PBEsol, corrected for its size, and set against HSE06's band edges", "program": "VASP 6.6.1, with our DFT code for the band edges and the permittivity, and pydefect 0.10.1 for the correction", "known_error": "This sort of defect wasn't checked systematically, but donors' levels deeper than 0.1 eV were 0.4 eV from measured ones on average, and anion vacancies' 0.6 eV; formation energies were 0.5 eV off for Schottky and Frenkel pairs, nearly all in halides, and a like calculation of neutral oxygen vacancies was 0.8 eV off."}, "notes": ["Charges from +2 to −4 were calculated, in a supercell of 54 atoms whose images lie 9.5 Å apart. There, at one mean-value k-point, away from Γ, VASP relaxed 45 defect structures with PBEsol, and then, with r²SCAN+rVV10, the best at each charge that the defect held. A relaxation stops, often at its first step in the second functional, once it is predicted to gain under 4 meV more in the first or 8 meV in the second, and that gain is counted. One that runs out of steps may have up to 50 meV left. The size correction (after Kumagai and Oba) uses a static permittivity of 4.2 to 13.5 by axis.", "The remaining notes are on the crystal's structure and ground state.", "A crystal with this formula and space group has been made, but this one began from another, predicted structure, and needn't have the same arrangement of atoms.", "The gap in r²SCAN+rVV10 is typically 20 to 30% too narrow, by our tests."], "caution": "Some of these results are doubtful; see the notes after them.", "structure": {"cell": {"a": 3.171, "c": 13.567}, "sites": [["Mo", "2c", "1/3", "2/3", 0.25], ["S", "4e", 0, 0, 0.1353]], "relaxed_in": "r²SCAN+rVV10", "starting_structure": "a calculated one from the Alexandria database"}, "values": {"host_band_gap_eV": 1.75, "stable_charges": [0, -1, -2, -4], "transition_levels": [{"charges": "0/-1", "above_valence_band_eV": 0.76, "below_conduction_band_eV": 0.99}, {"charges": "-1/-2", "above_valence_band_eV": 1.27, "below_conduction_band_eV": 0.47}, {"charges": "-2/-4", "above_valence_band_eV": 1.3, "below_conduction_band_eV": 0.45}], "formation_energy_with_fermi_level_at_valence_band_top_eV": {"+1": 4.61, "0": 4.51, "-1": 5.27, "-2": 6.54, "-3": 7.96, "-4": 9.14}, "formation_energy_with_fermi_level_in_mid_gap_eV": 4.4, "growth_for_these_energies": {"favours_the_defect": "most", "chemical_potentials_from_elements_at_0_K_eV": {"Mo": -2.9}, "in_equilibrium_with": ["elemental S"]}, "opposite_growth": {"chemical_potentials_from_elements_at_0_K_eV": {"Mo": 0.0}, "in_equilibrium_with": ["elemental Mo"], "adds_to_formation_energy_eV": 2.9}, "unpaired_electrons": {"0": null, "-1": 1, "-2": null, "-4": 0}, "capture_of_a_carrier": {"charge_before": 0, "captures": "electron", "zero_phonon_line_eV": 0.99, "relaxation_energy_eV": 0.12, "mean_phonon_energy_meV": 22, "huang_rhys_factor": null, "classical_barrier_to_nonradiative_capture_eV": 1.57, "emission_peak_if_radiative_eV": 0.87, "emission_width_at_300_K_eV": 0.19}}, "ground_state": {"method": "r²SCAN+rVV10", "program": "our DFT code", "energy_above_hull_meV_per_atom": 24, "magnetic_order": "none"}, "notes_on_the_results": {"notes": ["The perfect crystal gains by a distortion that a defect or a carrier set off in another calculation, so it is probably unstable at 0 K, and these numbers are for the undistorted form.", "Aligned by the mean electrostatic potential, HSE06's valence-band top lies 0.28 eV below r²SCAN+rVV10's, and its conduction-band bottom 0.12 eV above r²SCAN+rVV10's, whose gap is 1.34 eV with the supercell's settings. Unless it is said below, a deep level stays put while those edges move, so its depth changes by that edge's shift.", "The level (−2/−4) takes more than one electron at once (negative U), and there the charge −3 lies 0.12 eV higher. No positive state was found to be stable in the gap (though the crossing (+1/0) lies only 0.10 eV inside the valence band).", "At a charge of −4, its 6 nearest S (at first 2.40 Å away) move by under 0.05 Å on average. At a charge of −2, with two unpaired electrons and 64% of the atoms' spin on four Mo, its 6 nearest S (at first 2.40 Å away) move about 0.05 Å outwards. At a charge of −1, with one unpaired electron and 57% of the atoms' spin on three Mo, its 6 nearest S (at first 2.40 Å away) move by up to 0.4 Å inwards, and two S have formed a bond of 2.07 Å. At a charge of 0, its 6 nearest S (at first 2.40 Å away) move by up to 0.6 Å inwards, and two S have formed a bond of 2.09 Å.", "At a charge of 0 the defect can capture an electron from the conduction-band bottom, which frees 0.99 eV. The atoms then move, by 9.0 amu^½ Å in mass-weighted distance, and give 0.12 eV to phonons, so the emission peaks at 0.87 eV. By the forces that set off that motion, the phonons' mean energy is 22 meV, and so the Huang–Rhys factor is 5.5. That makes the band 0.12 eV wide at half its height in the cold, and 0.19 eV at 300 K. The two states' parabolas cross 1.6 eV up, which is the classical barrier to capture without light. Any error in HSE06's gap passes into these energies. Stiff modes rule the phonons' mean energy, and far softer ones the atoms' motion, so that Huang–Rhys factor can't be trusted. In our tests in GaN, this method's emission peaks were 0.15 to 0.9 eV too low.", "At a charge of −2 or above, the vacancy's holes can bond the anions around it in many ways. So further starting structures brought those anions together, or moved one towards the empty site. The most promising new structures, if any, were also relaxed in r²SCAN+rVV10, and count where it finds them clearly lower. A still lower one isn't ruled out. The spin isn't settled, since with two unpaired electrons the charge of 0 lies only about 0.11 eV higher than with none; and with no unpaired electrons the charge of −2 lies only about 0.14 eV higher than with two. Not every starting structure settled in the search for a distortion that traps a hole at a charge of −4, so a lower state at a charge of −3 may have been missed.", "With the Fermi level at the valence-band top, the formation energy is 5.97 eV at a charge of +2. By these runs that charge is never stable, and in a larger cell the defect may not keep it.", "At a charge of +1, where it isn't stable, the last carriers may be the band's own, which only so small a cell holds near the defect. Each charge's spin was chosen at a k-point that splits degenerate levels, and in PBEsol unless another came close there, so a higher one may be the true one.", "The remaining notes are on the crystal's structure and ground state.", "The crystal lies 24 meV per atom above another structure of this formula, a measured one (COD 1531960) in space group P6_3/mmc too but with its atoms arranged differently."]}, "run_times": {"this_property": ["Our DFT code, r²SCAN single point, 2 runs (6 atoms): 5 s (98 k-points) and 6 s (432 k-points) on 4 vCPUs (AMD EPYC).", "Our DFT code, r²SCAN single point with band energies, 4 runs (6 atoms): from 4 s (98 k-points, bands at 16 k-points) to 6 s (98 k-points, bands at 67 k-points) on 4 vCPUs (AMD EPYC), summing to 20 s.", "Our DFT code, HSE06 single point with band energies (6 atoms, 162 k-points, bands at 1 k-point): 23 s on 16 vCPUs (AMD EPYC).", "Our DFT code, r²SCAN DFPT Γ-point phonons, permittivity and Born charges with their ground state (6 atoms, 162 k-points, further k-points of its own for the field's response): 35 s on 4 vCPUs (AMD EPYC).", "pydefect, finite-size charge corrections, 43 runs: 2 to 3 s each on 4 vCPUs, summing to 1.8 min.", "Its runs, timed or not, include those on the perfect crystal, and any on an element, but not those behind its hull of competing phases."]}}